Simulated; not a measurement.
{"formula": "C18H15FO", "space_group": "Pc", "property": "effective masses", "method": {"name": "r²SCAN+rVV10 without spin–orbit coupling or phonons, as the bare bands' conductivity masses, averaged over each edge's carriers at 300 K", "program": "The DFT code and BoltzTraP2 26.3.1"}, "notes": ["A carrier's mass is the harmonic mean over directions.", "The distance to the next band is the least at one k-point, among the states within 0.1 eV of the edge.", "A density-of-states mass gives the effective density of states at 300 K, and can lie under the conductivity mass where a band isn't parabolic.", "Coordinates of k are in the reciprocal axes of the conventional cell.", "The remaining notes are on the crystal's structure and ground state.", "In a crystal of molecules, the gap in r²SCAN+rVV10 was typically 35 to 45% narrower than by G₀W₀ in our tests."], "structure": {"cell": {"a": 5.565, "b": 8.823, "c": 13.222, "beta": 100.02}, "sites": [["C", "2a", 0, 0.0185, 0], ["C", "2a", 0.0263, 0.1988, 0.3909], ["C", "2a", 0.111, 0.0558, 0.428], ["C", "2a", 0.1378, 0.2747, 0.3164], ["C", "2a", 0.2298, 0.3404, 0.2524], ["C", "2a", 0.2621, 0.3071, 0.688], ["C", "2a", 0.2941, 0.44, -0.0027], ["C", "2a", 0.3306, 0.1609, 0.7201], ["C", "2a", 0.3409, 0.4136, 0.1734], ["C", "2a", 0.4289, 0.4263, 0.7063], ["C", "2a", 0.5436, 0.316, 0.1405], ["C", "2a", 0.5481, 0.3696, 0.0319], ["C", "2a", 0.5666, 0.1318, 0.771], ["C", "2a", 0.6668, 0.396, 0.7556], ["C", "2a", 0.7343, 0.2495, 0.7878], ["C", "2a", 0.7214, 0.1907, 0.5007], ["C", "2a", 0.8058, 0.0488, 0.5366], ["C", "2a", 0.8298, 0.2656, 0.4282], ["H", "2a", 0.0666, 0.1284, 0.029], ["H", "2a", 0.0788, 0.3293, 0.6477], ["H", "2a", 0.1884, 0.3857, 0.9298], ["H", "2a", 0.1998, 0.0692, 0.7047], ["H", "2a", 0.2643, 0.0049, 0.4001], ["H", "2a", 0.3064, 0.4389, 0.4816], ["H", "2a", 0.5849, 0.2741, 0.9846], ["H", "2a", 0.5706, 0.2425, 0.5301], ["H", "2a", 0.6202, 0.0177, 0.796], ["H", "2a", 0.6947, 0.4519, 0.0327], ["H", "2a", 0.7192, 0.32, 0.1916], ["H", "2a", 0.7201, 0.0085, 0.0932], ["H", "2a", 0.7643, 0.3761, 0.4003], ["H", "2a", 0.8033, 0.4848, 0.7686], ["H", "2a", 0.9197, 0.2271, 0.8255], ["O", "2a", 0.1621, 0.4178, 0.0805], ["F", "2a", 0.4642, 0.1652, 0.1385]], "relaxed_in": "r²SCAN+rVV10", "starting_structure": "a measured one from the Crystallography Open Database"}, "values": {"electron_mass_mₑ": 22, "electron_masses_by_direction_mₑ": {"at 24° from [10−1]": 16, "along b": 19, "at 20° from [101]": 46}, "electron_density_of_states_mass_mₑ": 17, "effective_density_of_conduction_states_at_300_K_per_cm3": 1.7e+21, "conduction_bottom_at": "zone-boundary point k = (0.5, 0.5, 0)", "distance_to_the_next_conduction_band_eV": 0.0, "hole_mass_mₑ": 4.9, "hole_masses_by_direction_mₑ": {"at 21° from a": 3.3, "along b": 4.4, "at 6° from [101]": 12}, "hole_density_of_states_mass_mₑ": 3.9, "effective_density_of_valence_states_at_300_K_per_cm3": 1.9e+20, "valence_top_at": "zone-boundary point k = (0.5, 0.5, 0)", "distance_to_the_next_valence_band_eV": 0.0}, "ground_state": {"method": "r²SCAN+rVV10", "program": "dft", "energy_above_hull_meV_per_atom": 247, "magnetic_order": "none"}, "notes_on_the_results": {"notes": ["The remaining notes are on the crystal's structure and ground state.", "Its volume ends 5% smaller than in the measured structure from which it began. The calculation leaves out thermal and zero-point expansion."], "on_the_method": {"known_error": "We have no test on crystals of molecules or on bands as narrow as its electrons' and holes', whose masses depend strongly on the functional, and whose real carriers often hop as small polarons."}}, "run_times": {"this_property": ["r²SCAN+rVV10 single point with band energies, 5 runs (70 atoms, 16 k-points): from 13 s (bands at 30 k-points) to 3.8 min (bands at 320 k-points) on 16 vCPUs, summing to 6.7 min.", "BoltzTraP2, band interpolation and Boltzmann transport (70 atoms, 7 bands, 222 irreducible k-points): 5 s on 4 vCPUs (Intel Xeon).", "Together these used 1.8 vCPU-hours."]}}